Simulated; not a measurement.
{"formula": "Sc2SiSe", "space_group": "Cmcm", "property": "optical response and colour of a metal", "method": {"name": "r²SCAN", "program": "dft", "known_error": "In our tests on 21 metals, its reflectance near 633 nm missed the measured one by 4 percentage points in the median, but by 19 to 28 in copper, TiN and AuAl₂, and in an earlier test by 38 in VN."}, "notes": ["The spectrum is that of independent particles, without local fields or spin–orbit coupling. The free electrons' damping isn't calculated, but taken as 0.1 eV. The transitions between bands are smeared by 0.1 eV, and their lifetimes, which would smooth peaks and dips, are left out.", "A reflectance is a flat surface's at normal incidence, and the colour is that of its mirror reflection in daylight. They and ε are means over polarisations. The film is free-standing and has that mean ε, and the sunlight is AM1.5G. The sphere is far smaller than the wavelength, and a value for a range is a mean over photon energy.", "The lowest plasmon is taken as the first energy at which ε₁ rises through zero with an ε₂ under 2, or under 5 if that zero is sharp. The strongest peak of energy loss can lie far higher. Over 8 eV ε₁ often grazes zero, so the plasmon can be many eV wide, and another zero could have counted. Its energy hasn't been tested against measurement."], "structure": {"cell": {"a": 3.881, "b": 21.044, "c": 3.757}, "sites": [["Sc", "4c", 0, 0.0634, 0.25], ["Sc", "4c", 0, 0.3306, 0.25], ["Si", "4c", 0, 0.46, 0.25], ["Se", "4c", 0, 0.1918, 0.25]], "relaxed_in": "r²SCAN", "starting_structure": "a calculated one from the Alexandria database"}, "values": {"unscreened_plasma_energy_of_free_electrons_eV": 3.0, "least_unscreened_plasma_energy_over_polarisations_eV": 2.04, "polarisation_of_plasmon_and_onset": "along c", "lowest_plasmon_eV": 17.71, "interband_onset_eV": null, "reflectance_percent": {"450 nm": 34, "550 nm": 36, "633 nm": 41, "650 nm": 42}, "permittivity_at_633_nm": {"ε1": 3.7, "ε2": 12}, "interband_ε2": {"0.5 eV": 32, "0.75 eV": 22, "1 eV": 16, "1.25 eV": 13, "1.5 eV": 12, "2 eV": 12, "3 eV": 10, "5 eV": 9.0}, "colour_CIELAB": {"L*": 68, "a*": 4, "b*": 3, "C*": 5}, "sunlight_absorbed_by_an_opaque_piece_percent": 56, "daylight_through_a_10_nm_film_percent": 40, "width_of_hyperbolic_range_eV": 0.0, "absorption_of_a_small_sphere_in_water_um2_per_um3": {"400 to 700 nm": 16, "700 to 1350 nm": 7.8}, "mean_interband_ε2_from_800_to_2500_nm": 18}, "ground_state": {"method": "r²SCAN", "program": "dft", "energy_above_hull_meV_per_atom": 4, "magnetic_order": "none"}, "notes_on_the_results": {"notes": ["The free electrons' plasma energy is 3.00 eV (2.9 along a, 2.0 along b and 3.8 along c). The plasmon is given for light polarised along c, where the crystal conducts best. That polarisation's ε₁ first rises through zero at 1.69 eV, but with an ε₂ of 9.8 that is too damped to count as a plasmon. The lowest zero that is sharp, or has little loss, is the plasmon at 17.71 eV.", "For light polarised along c, the ε₂ of the transitions between bands is already over 1 at 0.3 eV, the lowest energy that is looked at, so no onset is given. A clear window, in which it stays under 1 just above the plasmon, is looked for only where the plasmon lies under 5 eV.", "At 633 nm, depending on the polarisation, it reflects 40% along a, 46% along b and 39% along c, a contrast of 7 points.", "The absorption of a small sphere of it in water has no strong, clear peak between 0.5 and 5 eV, but rises to 42 μm² per μm³ by 5 eV. The sphere's plasmon needs ε₁ near −3.5 and a small ε₂.", "From 0.42 eV to 1.69 eV, ε₁ is negative for one polarisation and positive for another, and that is the widest of several such stretches. But to count as hyperbolic it has to be larger in size than ε₂ in both, and no such range is 0.05 eV wide. Within that stretch it comes nearest at 1.28 eV, where ε is 7.5 + 11i along a, 9.2 + 13i along b and −7.3 + 14i along c."]}, "run_times": {"this_property": ["r²SCAN single point with independent-particle optics (8 atoms, 384 k-points, 65 empty bands): 31 min on 4 vCPUs (AMD EPYC)."]}}